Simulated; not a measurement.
{"formula": "Sr2HfSe4", "space_group": "Pbam", "property": "band gap", "method": {"name": "HSE06, without phonons or spin–orbit coupling, but for the values that name the coupling", "program": "dft", "known_error": "In our tests on 150 semiconductors to which it gave 1 to 4 eV, HSE06 missed the measured gap by 0.3 eV on average, and was up to about 1 eV too narrow in ionic ones."}, "notes": ["The change that spin–orbit coupling makes to the gap is from HSE06 made self-consistent with it.", "In our tests on 16 gaps under 4 eV, HSE06 with the coupling was 0.2 eV narrower than measured on average, and it can be 1 eV narrower in an ionic crystal."], "values": {"band_gap_eV": 1.82, "gap_type": "direct", "valence_top_at": "Γ", "conduction_bottom_at": "Γ", "least_direct_gap_eV": 1.82, "band_gap_with_spin_orbit_eV": 1.74, "least_direct_gap_with_spin_orbit_eV": 1.74}, "structure": {"cell": {"a": 7.635, "b": 12.355, "c": 4.138}, "sites": [["Sr", "4g", 0.0924, 0.3196, 0], ["Hf", "2b", 0, 0, 0.5], ["Se", "4g", 0.2235, 0.051, 0], ["Se", "4h", 0.1213, 0.8011, 0.5]], "relaxed_in": "r²SCAN+rVV10", "starting_structure": "a calculated one from the Alexandria database"}, "ground_state": {"method": "r²SCAN+rVV10", "program": "dft", "energy_above_hull_meV_per_atom": 39, "band_gap_eV": 1.35, "band_gap_with_spin_orbit_eV": 1.29, "magnetic_order": "none"}, "run_times": {"this_property": ["HSE06 single point with band energies (14 atoms, 48 k-points, bands at 1 k-point): 36 s on 32 vCPUs (AMD EPYC).", "HSE06 single point (14 atoms, 18 k-points): 22 s on 16 vCPUs (AMD EPYC).", "HSE06+SOC single point (14 atoms, 18 k-points): 70 s on 32 vCPUs (AMD EPYC).", "Together these used 62 vCPU-minutes."]}}